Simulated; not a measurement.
{"formula": "PdVO4", "space_group": "I4_1md", "property": "band gap", "method": {"name": "HSE06, without phonons or spin–orbit coupling", "program": "dft", "known_error": "In our tests on seven magnetic oxides of Ti or V, HSE06's gap was 0.9 to 2.2 eV wider than the measured one."}, "notes": ["Whether the gap is direct is judged in the zone of the magnetic cell, which is twice as large as the crystal's primitive cell and folds its bands.", "HSE06 can hold up moments and open a false gap in a compound that is really a metal, as many with one d electron or a mixed valence are.", "The remaining notes are on the crystal's structure and ground state.", "Without a U, r²SCAN can turn an insulating oxide or halide with moments into a metal.", "r²SCAN can give a metal moments that are too large, or that the real one lacks, and can choose the wrong order."], "structure": {"cell": {"a": 6.403, "c": 5.997}, "sites": [["Pd", "4a", 0, 0, 0], ["V", "4a", 0, 0, 0.4981], ["O", "8b", 0, 0.303, 0.5091], ["O", "8b", 0, 0.3111, 0.9871]], "relaxed_in": "r²SCAN", "starting_structure": "a calculated one from the Alexandria database"}, "values": {"band_gap_eV": 1.56, "gap_type": "indirect", "least_direct_gap_eV": 1.78, "sizes_of_the_largest_moments_within_atomic_spheres_μB": {"V": 0.77}}, "ground_state": {"method": "r²SCAN", "program": "dft", "energy_above_hull_meV_per_atom": 87, "band_gap_eV": 0.0, "magnetic_order": "antiferromagnetic"}, "notes_on_the_results": {"notes": ["The structure was relaxed as a metal's, since r²SCAN leaves it no gap."]}, "run_times": {"this_property": ["HSE06 single point with band energies, 2 runs (24 atoms, 75 k-points, spin-polarised): 3.2 min (bands at 8 k-points) and 3.4 min (bands at 5 k-points) on 16 vCPUs (AMD EPYC)."]}}